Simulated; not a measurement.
{"formula": "Y2ZnSe4", "space_group": "Fd-3m", "property": "point defect", "of": {"defect": "V on Zn's site"}, "method": {"name": "r²SCAN+rVV10 supercell at one k-point, searched from several starting structures in PBEsol, corrected for its size, and set against HSE06's band edges", "program": "VASP 6.6.1, with our DFT code for the band edges and the permittivity, and pydefect 0.10.1 for the correction", "known_error": "Twenty-nine levels of Ti to Cu, nearly all in tetrahedral semiconductors, were 0.2 eV from measured ones on average, but both in gaps of over 3.5 eV were 0.8 too high; formation energies were 0.5 eV off for Schottky and Frenkel pairs, nearly all in halides, and a like calculation of neutral oxygen vacancies was 0.8 eV off."}, "notes": ["Charges from +3 to −1 were calculated, in a supercell of 56 atoms whose images lie 11.4 Å apart. There, at one mean-value k-point, away from Γ, VASP relaxed 27 defect structures with PBEsol, and then, with r²SCAN+rVV10, the best at each charge that the defect held. A relaxation stops, often at its first step in the second functional, once it is predicted to gain under 4 meV more in the first or 8 meV in the second, and that gain is counted. One that runs out of steps may have up to 50 meV left. The size correction (after Kumagai and Oba) uses a static permittivity of 14.6.", "Where V has a partly filled d or f shell, its levels are less sure, since r²SCAN misplaces such a shell.", "Only the nearest neighbours are listed, so longer bonds may be left out.", "The remaining notes are on the crystal's structure and ground state.", "A real form can lie above another if it is made at high pressure or temperature. DFT can also misrank two forms, as r²SCAN puts rutile above anatase, and hcp Co above bcc."], "caution": "Some of these results are doubtful; see the notes after them.", "values": {"host_band_gap_eV": 1.06, "stable_charges": [1, 0], "further_charges_may_be_stable": true, "transition_levels": [{"charges": "+1/0", "above_valence_band_eV": null, "below_conduction_band_eV": null}], "formation_energy_with_fermi_level_at_valence_band_top_eV": {"+3": 0.1, "+2": -0.14, "+1": -0.23, "0": null}, "formation_energy_with_fermi_level_in_mid_gap_eV": 0.3, "growth_for_these_energies": {"favours_the_defect": "most", "chemical_potentials_from_elements_at_0_K_eV": {"V": -1.13, "Zn": -0.66}, "in_equilibrium_with": ["the phases into which the crystal would decompose, in its place", "solid ZnSe from the Materials Project", "solid VSe from the Materials Project"]}, "unpaired_electrons": {"+1": 2}}, "structure": {"origin_choice": 2, "cell": {"a": 11.412}, "sites": [["Y", "16c", 0, 0, 0], ["Zn", "8b", 0.375, 0.375, 0.375], ["Se", "32e", 0.2492, 0.2492, 0.2492]], "relaxed_in": "r²SCAN+rVV10", "starting_structure": "a calculated one from the Materials Project"}, "ground_state": {"method": "r²SCAN+rVV10", "program": "our DFT code", "energy_above_hull_meV_per_atom": 47, "magnetic_order": "none"}, "notes_on_the_results": {"notes": ["Aligned by the mean electrostatic potential, HSE06's valence-band top lies 0.28 eV below r²SCAN+rVV10's, and its conduction-band bottom 0.16 eV above r²SCAN+rVV10's, whose gap is 0.62 eV with the supercell's settings. Unless it is said below, a deep level stays put while those edges move, so its depth changes by that edge's shift.", "The level (+1/0) isn't given: a further electron may well be held like the one before it, but this method can't show how deeply. It isn't known whether the defect can turn negative.", "At a charge of +1, with two unpaired electrons and 90% of the atoms' spin on one V, it has 4 Se at 2.47 Å, where Zn had 4 Se at 2.49 Å.", "These energies put the crystal 47 meV per atom above its competing phases of other formulas, so it is taken as level with them, which narrows the chemical potentials' range or fixes them.", "These further numbers aren't settled. By r²SCAN+rVV10's own states, at +3, +2, +1 and 0, (+1/0) lies 0.05 eV inside the conduction band.", "These numbers aren't settled, and are only for information. With the Fermi level at the valence-band top, the formation energy came out at 0.81 eV or less at a charge of 0. A bound isn't a run's energy, but that of the next charge with a weakly bound carrier added.", "With the Fermi level less than 0.23 eV above the valence-band top its energy is below zero, so it would form until it had pushed the Fermi level back.", "The remaining notes are on the crystal's structure and ground state.", "Another structure of this formula, one built by analogy with a form of Y₂ZnS₄, in space group Pnma, lies 24 meV per atom below the crystal.", "At its size, the gap in r²SCAN+rVV10 is typically 20 to 40% too narrow, by our tests, and can be under half the real one."]}, "run_times": {"this_property": ["Our DFT code, r²SCAN single point, 2 runs (14 atoms): 7 s (3×3×3 k-mesh) and 12 s (5×5×5 k-mesh) on 4 vCPUs (AMD EPYC).", "Our DFT code, r²SCAN single point with band energies, 2 runs (14 atoms, 4×4×4 k-mesh): 11 s (bands at 2 k-points) and 21 s (bands at 32 k-points) on 4 vCPUs (AMD EPYC).", "Our DFT code, HSE06 single point (14 atoms, 4×4×4 k-mesh): 40 s on 16 vCPUs (Intel Xeon).", "Our DFT code, r²SCAN single point with band energies (14 atoms, 4×4×4 k-mesh, bands at 4 k-points): 13 s on 4 vCPUs (Intel Xeon).", "Our DFT code, r²SCAN DFPT Γ-point phonons, permittivity and Born charges with their ground state (14 atoms, 5×5×5 k-mesh, 7×7×7 k-mesh for the density and further k-points of its own for the field's response): 74 s on 16 vCPUs (AMD EPYC).", "pydefect, finite-size charge corrections, 26 runs: 2 to 3 s each on 4 vCPUs, summing to 58 s.", "Its runs, timed or not, include those on the perfect crystal, and any on an element, but not those behind its hull of competing phases."]}}